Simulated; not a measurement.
{"formula": "PdAu2Ge4", "space_group": "P2/m", "property": "Mössbauer parameters", "of": {"nucleus": "197Au"}, "method": {"name": "r²SCAN", "program": "dft", "known_error": "Those of linear gold(I) were 11 to 38% too small, and those of square-planar gold(III) up to 1.9 mm/s off, most of all where the measured one is near zero."}, "notes": ["Spin–orbit coupling is left out, which can move the gradients at and beside Au. In our tests it moved some heavy elements' by next to nothing, and Bi's in Bi₂Se₃ by over half.", "Where the asymmetry is near 1, the signs and Vzz's axis say little.", "The line was fitted to shifts from −1.47 to +2.45 mm/s, so one outside that range may be further off."], "values": {"sites": {"Au": {"isomer_shift_mm_per_s": null, "quadrupole_splitting_mm_per_s": 1.21, "Vzz_1e21_V_per_m2": 10.2, "asymmetry": 0.88, "Vzz_axis": "along b"}}}, "structure": {"cell": {"a": 4.747, "b": 4.156, "c": 7.321, "beta": 106.75}, "sites": [["Pd", "1a", 0, 0, 0], ["Au", "2n", 0.294, 0.5, 0.6053], ["Ge", "2m", 0.4296, 0, 0.8173], ["Ge", "2n", 0.1275, 0.5, 0.2225]], "relaxed_in": "r²SCAN", "starting_structure": "a calculated one from the Alexandria database"}, "ground_state": {"method": "r²SCAN", "program": "dft", "energy_above_hull_meV_per_atom": 128, "magnetic_order": "none"}, "notes_on_the_results": {"notes": ["The parameters are for atoms at rest. Velocities are for the γ ray of 77.3 keV. The splitting has the sign of eQVzz, for the ground level's tabulated quadrupole moment Q of +547 mb (Stone, IAEA, INDC(NDS)-0833, 2021).", "At Au the isomer shift comes out as +2.69 mm/s.", "By Löwdin's projections in the DFT code, Au's d orbitals hold 9.57 electrons, and dxy + dx²−y² − (dxz + dyz)/2 − dz² is −0.05, with z along the axis of Vzz. These counts move charge from anions to cations, so they compare only between sites with like neighbours, and to about 0.03 electron. A positive imbalance makes Vzz more positive, but uneven p orbitals, which aren't counted, often outweigh it.", "The isomer shift is against a source in Pt, from the density at the nucleus by a straight line that is fitted to the measured shifts of 12 sites. It misses those by nearly a fifth of their range, so the shift isn't given as a value."]}, "run_times": {"this_property": ["r²SCAN single point with electric field gradients (7 atoms, 2,856 k-points): 1.9 min on 16 vCPUs (Intel Xeon).", "r²SCAN single point with electric field gradients on a coarser k-mesh as a check (7 atoms, 1,344 k-points): 94 s on 4 vCPUs (Intel Xeon).", "r²SCAN single point (7 atoms, 640 k-points): 14 s on 16 vCPUs (AMD EPYC).", "Together these used 41 vCPU-minutes."]}}